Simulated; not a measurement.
{"formula": "Ba2ZrIrO6", "space_group": "Fm-3m", "property": "band gap", "method": {"name": "HSE06, without phonons or spin–orbit coupling", "program": "dft", "known_error": "In our tests HSE06 and r²SCAN disagreed on which magnets are half-metals, as on Co₂MnSi and Co₂FeSi, and we have no test of one spin's gap against measurement."}, "notes": ["HSE06 exaggerates a metal's splitting of the spins, and can make a half-metal of one that really has no such gap, or no moments.", "The calculation keeps the crystal's symmetry, so it could miss a gap that needs orbitals or charges to order, or atoms to pair.", "Spin–orbit coupling, which is left out, can open a gap in a partly filled 4d or 5d shell.", "An atomic sphere holds only a third to three quarters of a 4d or 5d ion's spin.", "The remaining notes are on the crystal's structure and ground state.", "Without a U, r²SCAN can turn an insulating oxide or halide with moments into a metal.", "The magnetic orders were compared without spin–orbit coupling, which is strong on Ir, and can change which is lowest.", "r²SCAN can give a metal moments that are too large, or that the real one lacks, and can choose the wrong order."], "caution": "The crystal's structure or ground state is in some doubt; see the notes after the results.", "values": {"band_gap_eV": 0.0, "gap_of_one_spin_eV": 3.89, "sizes_of_the_largest_moments_within_atomic_spheres_μB": {"Ir": 0.48}}, "structure": {"cell": {"a": 8.203}, "sites": [["Ba", "8c", 0.25, 0.25, 0.25], ["Zr", "4a", 0, 0, 0], ["Ir", "4b", 0.5, 0.5, 0.5], ["O", "24e", 0.2545, 0, 0]], "relaxed_in": "r²SCAN", "starting_structure": "a calculated one from the Alexandria database"}, "ground_state": {"method": "r²SCAN", "program": "dft", "energy_above_hull_meV_per_atom": 2, "band_gap_eV": 0.0, "band_gap_with_spin_orbit_eV": 0.0, "magnetic_order": "ferromagnetic"}, "notes_on_the_results": {"notes": ["It is a half-metal in HSE06: the majority spin has a gap of 3.89 eV, with the Fermi level about 0.7 eV above the gap's lower edge.", "In r²SCAN it is a half-metal too.", "The remaining notes are on the crystal's structure and ground state.", "The Ir ions lie on a symmetry axis and, by a rough count from the net moment, may have their d level partly filled. Uniform strains that split it led to no clearly lower state, but no run started from a Jahn–Teller distortion that alternates from ion to ion. So r²SCAN could have missed a gap that needs such a distortion, or an order of the orbitals or charges.", "Spin–orbit coupling takes the ground state's largest spin moment from 0.45 to 0.25 μB."]}, "run_times": {"this_property": ["HSE06 single point with band energies (10 atoms, 5×5×5 k-mesh, bands at 4 k-points, spin-polarised): 1.9 min on 16 vCPUs (AMD EPYC).", "PBEsol+U single point (10 atoms, 16 k-points, spin-polarised): 14 s on 4 vCPUs (AMD EPYC).", "HSE06 single point (10 atoms, 5×5×5 k-mesh, spin-polarised): 41 s on 16 vCPUs (AMD EPYC).", "Together these used 43 vCPU-minutes."]}}